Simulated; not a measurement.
{"formula": "Ti2O3", "space_group": "R-3c", "property": "relaxed structure and ground state", "method": {"name": "vdW-DF3-opt2", "program": "VASP 6.6.1", "in_general": "The crystal is relaxed with density functional theory in VASP, a plane-wave PAW code, using vdW-DF3-opt2, a nonlocal van der Waals functional, with spin. DFT starts from a learned potential's guess (PET-MAD or PET-OMat) where that lies near the starting structure, and from the starting structure too where the guess goes far. A few collinear magnetic orders are tried wherever a moment survives, and the relaxation keeps the starting symmetry unless such an order lowers it. All this is at 0 K, for perfectly ordered crystals, without zero-point energy, spin–orbit coupling or a Hubbard U. VASP gives the energies, forces and stresses, and our own optimiser moves the atoms and the cell, with the stress corrected for the finite cutoff."}, "values": {"volume_Å3_per_atom": 10.31, "density_g_per_cm3": 4.63, "formation_energy_eV_per_atom": -3.133, "band_gap_eV": 0.0, "magnetic_order": "none"}, "structure": {"cell": {"a": 5.073, "c": 13.878}, "sites": [["Ti", "12c", 0, 0, 0.1545], ["O", "18e", 0.3125, 0, 0.25]], "relaxed_in": "vdW-DF3-opt2", "starting_structure": "a measured one from the Crystallography Open Database", "before_relaxation": {"space_group": "R-3c", "cell": {"a": 5.149, "c": 13.642}, "sites": [["Ti", "12c", 0, 0, 0.155], ["O", "18e", 0.317, 0, 0.25]]}}, "measured": ["Measured at an unlisted temperature: a = 5.149 Å and c = 13.642 Å (Zeitschrift für Kristallographie 117, 235, 1962; COD 9008082). The relaxed volume is 1.2% smaller. In the measured cell, the relaxed fractional coordinates put every atom within 0.03 Å of its measured place."], "notes_on_the_results": {"notes": ["Relaxed Ti₂O₃: space group R-3c, 10 atoms in the primitive cell, 10.31 Å³ per atom, 4.63 g/cm³", "Neighbours: Ti has 6 O (3 at 2.01 and 3 at 2.07 Å) [TiO₆ octahedron, angles 83 to 98°]. O has 4 Ti (2 at 2.01 and 2 at 2.07 Å). The shortest Ti–Ti distance is 2.65 Å.", "Formation energy: −3.133 eV per atom, from ω-Ti (space group P6/mmm; vdW-DF3-opt2 puts this form 12 meV per atom lower than hcp Ti) and O₂ molecules.", "Magnetism: no moments. No lower state came from starting with parallel or opposed spins.", "Band gap (vdW-DF3-opt2): none, so it is a metal. The density of states at the Fermi level, averaged over about 0.1 eV, is 0.40 per eV per atom."]}, "run_times": {"this_calculation": ["VASP, vdW-DF3-opt2 single point, 8 runs (10 atoms): from 32 s (5×5×5 k-mesh, light settings) to 94 s (5×5×5 k-mesh, spin-polarised, light settings) on 16 vCPUs, summing to 7.9 min.", "VASP, vdW-DF3-opt2 single point, 2 runs (20 atoms, 100 k-points, spin-polarised, light settings): 2.1 to 3.4 min each on 32 vCPUs.", "The learned potential PET-OMat, finite-difference Hessian to precondition DFT's relaxation, 2 runs (10 atoms): 13 to 14 s each on 4 vCPUs.", "VASP, vdW-DF3-opt2 relaxation, 2 runs (10 atoms): 2.9 min (6×6×6 k-mesh, 4 steps) and 3.6 min (448 k-points, 3 steps) on 16 vCPUs.", "VASP, vdW-DF3-opt2 single point with band energies (10 atoms, 448 k-points, bands at 162 k-points): 2.6 min on 16 vCPUs (Intel Xeon).", "Together these used 7.5 vCPU-hours."]}}